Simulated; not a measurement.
{"formula": "KGdThTe6", "space_group": "Amm2", "property": "effective masses", "method": {"name": "r²SCAN+rVV10 without spin–orbit coupling or phonons, as the bare bands' conductivity masses, averaged over each edge's carriers at 300 K", "program": "The DFT code and BoltzTraP2 26.3.1", "known_error": "Our tests don't cover masses that fail their checks, or that are from a gap under 0.1 eV."}, "notes": ["In reality an actinide's 5f bands are much changed by spin–orbit coupling and by correlation, which are left out, so the figures for any edge that is made of them are only a rough guide.", "The remaining notes are on the crystal's structure and ground state.", "r²SCAN+rVV10 can choose the wrong magnetic order, or give one to a crystal that really has none."], "caution": "Some of these results are doubtful; see the notes after them.", "values": {"electron_mass_mₑ": null, "hole_mass_mₑ": null}, "structure": {"cell": {"a": 6.201, "b": 4.425, "c": 23.496}, "sites": [["K", "2a", 0, 0, 0], ["Gd", "2a", 0, 0, 0.1841], ["Th", "2b", 0.5, 0, 0.8192], ["Te", "2a", 0, 0, 0.7799], ["Te", "2b", 0.5, 0, 0.2257], ["Te", "4c", 0.2247, 0, 0.6048], ["Te", "4c", 0.2758, 0, 0.4015]], "relaxed_in": "r²SCAN+rVV10", "starting_structure": "a calculated one, made by putting other elements into a structure from the Materials Project or the Crystallography Open Database and relaxing it with the learned potential PET-OMat"}, "ground_state": {"method": "r²SCAN+rVV10", "program": "dft", "energy_above_hull_meV_per_atom": 37, "magnetic_order": "ferromagnetic", "kind_of_order_is_decided_in_this_method": false}, "notes_on_the_results": {"notes": ["Carrier masses, by BoltzTraP2 on the DFT code's bands in r²SCAN+rVV10 without spin–orbit coupling, whose gap is 0.09 eV. They are averaged over the carriers in all of a band edge's valleys at 300 K, with one relaxation time. Below, k is in the reciprocal axes of the conventional cell. The figures in these notes are only a guide, and aren't given as values.", "Electrons, whose edge lies at a point near k = (0.5, 0.21, 1): 0.12 mₑ along a, 3.25 along c and 11.9 along b, with a harmonic mean of 0.34. Their density-of-states mass, that of one band with both spins which would hold as many carriers as all their valleys do, is 1.45 mₑ. At the edge's own wavevector, the next band of its spin lies 0.41 eV higher. Among the states within 0.1 eV of the edge, that vertical distance falls to about 0.29 eV. The other spin's edge lies about 0.03 eV higher.", "Holes, whose edge lies at a point near k = (0, 0.04, 1): 0.74 mₑ along b, 1.20 along a and 50.0 along c, with a harmonic mean of 1.36. Their density-of-states mass, that of one band with both spins which would hold as many carriers as all their valleys do, is 2.26 mₑ. At the edge's own wavevector, the next band of its spin lies 0.19 eV lower. Among the states within 0.1 eV of the edge, that vertical distance falls to zero. The other spin's edge lies about 0.02 eV lower.", "With a gap under 0.1 eV the masses are unsure, since a slight error in the levels could close it, or change a light mass greatly.", "The remaining notes are on the crystal's structure and ground state.", "The magnetic order is undecided, since the lowest states are too close to rank with confidence.", "In r²SCAN+rVV10, a gap as narrow as this crystal's is often half the real one, or less."]}, "run_times": {"this_property": ["r²SCAN+rVV10 single point with band energies, 7 runs (9 atoms, 336 k-points, spin-polarised): from 39 s (bands at 2 k-points) to 2.0 min (bands at 320 k-points) on 16 vCPUs (Intel Xeon), summing to 8.4 min.", "BoltzTraP2, band interpolation and Boltzmann transport (9 atoms, 10 bands, 700 irreducible k-points): 16 s on 4 vCPUs (Intel Xeon).", "Together these used 2.3 vCPU-hours."]}}